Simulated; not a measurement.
{"formula": "LaYZn2As2O2", "space_group": "P4mm", "property": "Bader charges", "method": {"name": "r²SCAN, with Bader's analysis of the density", "program": "our DFT code", "known_error": "In our tests on over 100 crystals, our DFT code's and VASP's mean charges of an element differed by 0.01 e in the median, and by about 0.3 e at most, in perchlorates, where our DFT code's match a calculation with all the electrons."}, "notes": ["A Bader charge is not an oxidation state: in a salt it's usually smaller, and in an alloy it also counts how the atoms share the space.", "Our own script averages the atoms' charges, and gives any maximum of the density on a bond between two like atoms of a non-metal or metalloid to those atoms.", "The remaining notes are on the crystal's structure and ground state.", "The gap in r²SCAN is typically 20 to 30% too narrow, by our tests."], "structure": {"cell": {"a": 4.014, "c": 9.005}, "sites": [["La", "1a", 0, 0, 0], ["Y", "1b", 0.5, 0.5, 0.2555], ["Zn", "2c", 0.5, 0, 0.6294], ["As", "1a", 0, 0, 0.456], ["As", "1b", 0.5, 0.5, 0.8042], ["O", "2c", 0.5, 0, 0.1415]], "relaxed_in": "r²SCAN", "starting_structure": "a calculated one from the Open Quantum Materials Database"}, "values": {"mean_charges_e": {"La": 2.01, "Y": 2.16, "Zn": 0.52, "As": -1.21, "O": -1.39}, "mean_basin_volumes_Å3": {"La": 19.4, "Y": 14.3, "Zn": 14.0, "As": 28.4, "O": 13.3}}, "ground_state": {"method": "r²SCAN", "program": "our DFT code", "energy_above_hull_meV_per_atom": 10, "magnetic_order": "none"}, "run_times": {"this_property": ["Our DFT code, r²SCAN single point with Bader charges (8 atoms, 256 k-points): 14 s on 4 vCPUs (AMD EPYC)."]}}